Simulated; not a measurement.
{"formula": "Y5Si2Te2", "space_group": "Cmce", "property": "relaxed structure and formation energy", "method": {"name": "r²SCAN+rVV10", "program": "dft", "known_error": "On compounds with a large volume per atom in our tests, it missed measured formation enthalpies by 0.06 eV per atom and volumes by 1.7% on average. Its competing phases and elements may have used any of our builds. Put on one zero, their energies agreed within 0.13 meV per atom in nine of ten, but about one magnetic run in fifty ended in another state."}, "notes": ["A learned potential took the relaxation's first steps, and DFT finished it. No distortion of lower symmetry was looked for, except any that an order of spins or orbitals brings, so the crystal may be unstable against one.", "The values with spin–orbit coupling rest on a further run, with no atom moved and the spins started along c. All the others leave it out.", "The hull is built from a list of measured and predicted phases of these elements, in the same method. Most of those were relaxed by a learned potential and then loosely by DFT, which in a few left the potential's cell as it was.", "In our tests the cohesive energies of 22 transition metals missed by 0.4 eV per atom on average, and a compound carries its elements' errors in proportion.", "The states at the Fermi level are averaged over about 0.1 eV.", "A label such as Y1 counts that element's sites, in the structure's order.", "The formation energy is relative to hcp Y (ferromagnetic in r²SCAN+rVV10, unlike the real metal; the moments lower that metal by about 40 meV per Y atom), diamond Si and trigonal Te.", "Our list of phases has no other structure of this formula, so none was compared.", "r²SCAN+rVV10 can give a metal moments that are too large, or that the real one lacks, and can choose the wrong order."], "values": {"formation_energy_eV_per_atom": -1.173, "energy_above_hull_meV_per_atom": 38, "cohesive_energy_eV_per_atom": 5.21, "band_gap_eV": 0.0, "states_at_fermi_level_per_eV_per_atom": 0.62, "unenhanced_sommerfeld_coefficient_mJ_per_K2_per_mol_of_atoms": 1.46, "density_g_per_cm3": 5.46, "volume_Å3_per_atom": 25.54, "magnetic_order": "ferromagnetic", "kind_of_order_is_decided_in_this_method": true, "net_moment_μB_per_formula_unit": 1.82, "formation_energy_with_spin_orbit_eV_per_atom": -1.17, "band_gap_with_spin_orbit_eV": 0.0, "states_at_fermi_level_with_spin_orbit_per_eV_per_atom": 0.61, "dimensions_of_bonding": 3, "is_polar": false, "nearest_neighbours_Å": {"Si–Si": 2.9, "Y–Si": 2.92, "Y–Te": 3.12}, "neighbours": {"Y1": "4 Si at 3.05 Å, 2 Te at 3.12 Å and 8 Y (4 at 3.46 and 4 at 3.47 Å)", "Y2": "3 Si (1 at 2.92, 1 at 2.99 and 1 at 3.00 Å), 3 Te (2 at 3.15 and 1 at 3.17 Å) and 3 Y (1 at 3.46, 1 at 3.47 and 1 at 3.65 Å)", "Si": "1 Si at 2.90 Å and 8 Y at 2.92 to 3.05 Å", "Te": "7 Y (1 at 3.12, 4 at 3.15 and 2 at 3.17 Å)"}, "lowest_mixture_of_other_formulas": [{"formula": "Y3SiTe2", "space_group": "Fddd", "share_of_atoms": 0.667, "formation_energy_eV_per_atom": -1.46, "structure_is_by_analogy": true}, {"formula": "Y5Si3", "space_group": "P6_3/mcm", "share_of_atoms": 0.296, "formation_energy_eV_per_atom": -0.801, "structure_is_from": "the Materials Project"}, {"formula": "Y", "share_of_atoms": 0.037}], "energy_above_that_mixture_meV_per_atom": 38}, "structure": {"cell": {"a": 15.144, "b": 7.802, "c": 7.782}, "sites": [["Y", "4a", 0, 0, 0], ["Y", "16g", 0.1244, 0.1651, 0.3337], ["Si", "8f", 0, 0.1319, 0.6309], ["Te", "8d", 0.206, 0, 0]], "relaxed_in": "r²SCAN+rVV10", "before_relaxation": {"source": "a calculated one from the Alexandria database", "space_group": "Cmce", "cell": {"a": 15.235, "b": 7.79, "c": 7.824}, "sites": [["Y", "4a", 0, 0, 0], ["Y", "16g", 0.1244, 0.1647, 0.3343], ["Si", "8f", 0, 0.1336, 0.6318], ["Te", "8d", 0.2054, 0, 0]]}}, "notes_on_the_results": {"notes": ["Through its 2 Te, Y1 shares corners with 12 Y (Y–Te–Y 67 to 145°). Through its 3 Te, Y2 shares edges with 2 Y, and corners with 14 Y (Y–Te–Y 67 to 146°). That count leaves out Si.", "The relaxed crystal is itself among the listed phases, one from Alexandria."]}, "run_times": {"relaxation_and_ground_state": ["The learned potential PET-MAD, first guess at the structure, which DFT may not use (18 atoms): 12 s on 4 vCPUs (AMD EPYC).", "r²SCAN+rVV10 single point, 4 runs (spin-polarised): from 20 s (18 atoms, 3×3×3 k-mesh) to 2.8 min (18 atoms, 200 k-points) on 4 vCPUs (Intel Xeon), summing to 4.9 min.", "r²SCAN+rVV10 single point (36 atoms, 100 k-points, spin-polarised): 33 s on 16 vCPUs (AMD EPYC).", "r²SCAN+rVV10 relaxation, 2 runs (spin-polarised): 41 s (36 atoms, 48 k-points, 5 steps) and 46 s (18 atoms, 90 k-points, 6 steps) on 16 vCPUs (AMD EPYC).", "r²SCAN+rVV10 single point, 6 runs: from 6 s (18 atoms, 96 k-points, light settings) to 95 s (36 atoms, 72 k-points, spin-polarised, light settings) on 16 vCPUs (AMD EPYC), summing to 4.2 min.", "r²SCAN+rVV10 single point (36 atoms, 48 k-points, spin-polarised, light settings): 4.1 min on 4 vCPUs (Intel Xeon 6975P-C).", "r²SCAN+rVV10 relaxation, 3 runs (36 atoms, spin-polarised): from 86 s (48 k-points, 5 steps) to 2.9 min (120 k-points, 4 steps) on 16 vCPUs (AMD EPYC), summing to 6.1 min.", "r²SCAN+rVV10 single point with band energies (18 atoms, 240 k-points, bands at 95 k-points, spin-polarised): 75 s on 16 vCPUs (Intel Xeon).", "r²SCAN+rVV10 single point with density of states (18 atoms, 48 k-points, 384-point k-mesh for the density of states, spin-polarised): 33 s on 16 vCPUs (AMD EPYC).", "r²SCAN+rVV10+SOC single point with density of states (18 atoms, 48 k-points, 384-point k-mesh for the density of states): 88 s on 16 vCPUs (AMD EPYC).", "Together these used 4.7 vCPU-hours."]}}